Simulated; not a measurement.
{"formula": "Nd4Ni3O8", "space_group": "I4/mmm", "property": "infrared spectrum", "method": {"name": "r²SCAN+U (U = 2.4 eV on Ni), from the harmonic vibrations at Γ and the Born charges, with those charges from Berry phases, and with the electronic permittivity in PBEsol+U (U = 6.2 eV on Ni)", "program": "our DFT code", "known_error": "In our tests of r²SCAN on 200 measured infrared and Raman lines of 41 crystals, half of the frequencies were within 1.6% and nine in ten within 7%, soft ones worst, but no intensity was compared with a measurement; none of those tests used our PAW files with 4f in the core or was on a magnet."}, "notes": ["Only a few kinds of bond are examined in naming a mode's motion, so it may also stretch others.", "The magnetic order has less symmetry than the atoms, and the modes are averaged over its domains, so any splitting that it causes is left out.", "The lines are at their harmonic, transverse frequencies. Stability away from Γ wasn't calculated. Intensities are areas, averaged over directions and for a mole of the formula as it's written. A relative one has the largest as 100, and is null where symmetry forbids the line. Brackets give the direction of the field that is absorbed. Only the main shares of the kinetic energy are given.", "The remaining notes are on the crystal's structure and ground state.", "Nd is calculated as trivalent, with its 4f electrons held in the core, so their moment and levels are left out. Its PAW file is pslibrary's, regenerated with an added f projector that was set by agreement with VASP.", "In our tests on oxides, the gap in r²SCAN with a U missed measured ones by 0.5 eV on average, and was about as often too wide as too narrow.", "r²SCAN+U can choose the wrong magnetic order, or give one to a crystal that really has none."], "caution": "Some of these results are doubtful; see the notes after them.", "values": {"infrared_active_lines": 14, "strongest_line_cm-1": 290, "its_intensity_km_per_mol": 3412, "total_intensity_km_per_mol": 11768, "highest_polar_longitudinal_frequency_cm-1": 611, "lines": [{"frequency_cm-1": 36, "symmetry": "Eu (⊥ c)", "relative_intensity": 1, "raman_active": false, "kinetic_energy": "Nd 83%"}, {"frequency_cm-1": 55, "symmetry": "Eg", "relative_intensity": null, "raman_active": true, "kinetic_energy": "Nd 75%, Ni 17%"}, {"frequency_cm-1": 81, "symmetry": "A2u (∥ c)", "relative_intensity": 0, "raman_active": false, "kinetic_energy": "Ni 95%"}, {"frequency_cm-1": 114, "symmetry": "Eg", "relative_intensity": null, "raman_active": true, "kinetic_energy": "Nd 96%"}, {"frequency_cm-1": 118, "symmetry": "A2u (∥ c)", "relative_intensity": 9, "raman_active": false, "kinetic_energy": "Nd 51%, Ni 41%"}, {"frequency_cm-1": 121, "symmetry": "A1g", "relative_intensity": null, "raman_active": true, "kinetic_energy": "Ni 78%, Nd 16%"}, {"frequency_cm-1": 145, "symmetry": "Eu (⊥ c)", "relative_intensity": 43, "raman_active": false, "kinetic_energy": "Ni 39%, Nd 39%, O 22%"}, {"frequency_cm-1": 152, "symmetry": "Eg", "relative_intensity": null, "raman_active": true, "kinetic_energy": "Ni 51%, Nd 28%, O 20%"}, {"frequency_cm-1": 157, "symmetry": "Eu (⊥ c)", "relative_intensity": 4, "raman_active": false, "kinetic_energy": "Ni 70%, O 26%"}, {"frequency_cm-1": 158, "symmetry": "A2u (∥ c)", "relative_intensity": 0, "raman_active": false, "kinetic_energy": "Nd 68%, Ni 29%"}, {"frequency_cm-1": 186, "symmetry": "A1g", "relative_intensity": null, "raman_active": true, "kinetic_energy": "Nd 78%, Ni 20%"}, {"frequency_cm-1": 212, "symmetry": "B2u", "relative_intensity": null, "raman_active": false, "kinetic_energy": "O 100%"}, {"frequency_cm-1": 228, "symmetry": "B1g", "relative_intensity": null, "raman_active": true, "kinetic_energy": "O 100%"}, {"frequency_cm-1": 229, "symmetry": "A1g", "relative_intensity": null, "raman_active": true, "kinetic_energy": "Nd 100%"}, {"frequency_cm-1": 278, "symmetry": "A2u (∥ c)", "relative_intensity": 45, "raman_active": false, "kinetic_energy": "O 81%"}, {"frequency_cm-1": 290, "symmetry": "Eu (⊥ c)", "relative_intensity": 100, "raman_active": false, "kinetic_energy": "O 79%, Ni 21%"}, {"frequency_cm-1": 330, "symmetry": "Eg", "relative_intensity": null, "raman_active": true, "kinetic_energy": "O 83%, Ni 16%"}, {"frequency_cm-1": 332, "symmetry": "B2u", "relative_intensity": null, "raman_active": false, "kinetic_energy": "O 100%"}, {"frequency_cm-1": 341, "symmetry": "Eu (⊥ c)", "relative_intensity": 36, "raman_active": false, "kinetic_energy": "O 88%"}, {"frequency_cm-1": 366, "symmetry": "Eu (⊥ c)", "relative_intensity": 6, "raman_active": false, "kinetic_energy": "O 88%"}, {"frequency_cm-1": 368, "symmetry": "B1g", "relative_intensity": null, "raman_active": true, "kinetic_energy": "O 100%"}, {"frequency_cm-1": 398, "symmetry": "A1g", "relative_intensity": null, "raman_active": true, "kinetic_energy": "O 92%"}, {"frequency_cm-1": 410, "symmetry": "A2u (∥ c)", "relative_intensity": 3, "raman_active": false, "kinetic_energy": "O 97%"}, {"frequency_cm-1": 502, "symmetry": "A2u (∥ c)", "relative_intensity": 36, "raman_active": false, "kinetic_energy": "O 94%"}, {"frequency_cm-1": 505, "symmetry": "Eg", "relative_intensity": null, "raman_active": true, "kinetic_energy": "O 99%"}, {"frequency_cm-1": 527, "symmetry": "Eg", "relative_intensity": null, "raman_active": true, "kinetic_energy": "O 87%", "motion": "stretches Ni–O"}, {"frequency_cm-1": 527, "symmetry": "Eu (⊥ c)", "relative_intensity": 37, "raman_active": false, "kinetic_energy": "O 87%", "motion": "stretches Ni–O"}, {"frequency_cm-1": 558, "symmetry": "Eu (⊥ c)", "relative_intensity": 23, "raman_active": false, "kinetic_energy": "O 86%", "motion": "stretches Ni–O"}]}, "structure": {"cell": {"a": 3.981, "c": 25.025}, "sites": [["Nd", "4e", 0, 0, 0.2987], ["Nd", "4e", 0, 0, 0.4337], ["Ni", "2a", 0, 0, 0], ["Ni", "4e", 0, 0, 0.1192], ["O", "4c", 0, 0.5, 0], ["O", "4d", 0, 0.5, 0.25], ["O", "8g", 0, 0.5, 0.1255]], "relaxed_in": "r²SCAN+U (U = 2.4 eV on Ni)", "starting_structure": "a measured one from the Crystallography Open Database"}, "ground_state": {"method": "r²SCAN+U", "program": "our DFT code", "energy_above_hull_meV_per_atom": 134, "magnetic_order_without_4f_moments": "antiferromagnetic"}, "notes_on_the_results": {"notes": ["HSE06 gave no electronic permittivity. The response to a field didn't converge with the k-points of our usual mesh, and no finer one was run. So PBEsol stood in for HSE06, with a U of 6.2 eV on Ni. In our tests PBEsol+U's value was 8 to 34% above HSE06's in seven magnets, and 81% in one with a narrow gap, so it doesn't compare well with another crystal's in HSE06.", "By symmetry, the optical modes are 4A1g + 2B1g + 6Eg, seen in Raman spectra alone; 6A2u + 8Eu, seen in infrared spectra alone; and 2B2u, seen in neither.", "The Born charges, as means over directions and each element's atoms, are 4.22 for Nd, 1.06 for Ni and −2.51 for O. A line's dipole needn't follow from the mean Born charges, since their principal values run from 1.54 to 6.39 for Nd, from −0.45 to 1.55 for Ni and from −3.83 to −1.08 for O.", "The remaining notes are on the crystal's structure and ground state.", "The lowest calculated mixture of competing phases rests on the fitted energy of Ni, with which that metal's compounds are usually off by 0.1 eV for each of its atoms, and seldom by over 0.3. Alloys and other metal-rich compounds of Ni are left out in r²SCAN+U, and one of them might lower the mixture."]}, "run_times": {"this_property": ["Our DFT code, r²SCAN+U finite-difference Γ-point phonons with their ground state (30 atoms, 60 k-points, spin-polarised): 43 min on 16 vCPUs (AMD EPYC).", "Our DFT code, r²SCAN+U single point with Berry-phase polarisation, 19 runs (30 atoms, 7×7×7 k-mesh, spin-polarised): 68 s to 6.3 min each on 16 vCPUs (AMD EPYC), summing to 67 min.", "Our DFT code, HSE06 single point (30 atoms, 20 k-points, spin-polarised): 15 min on 16 vCPUs (AMD EPYC).", "Our DFT code, HSE06 DFPT permittivity and Born charges with their ground state (30 atoms, 20 k-points, spin-polarised): 82 min on 32 vCPUs (AMD EPYC).", "Our DFT code, PBEsol+U single point, 4 runs (30 atoms, 32 k-points, spin-polarised): 49 s to 3.0 min each on 4 vCPUs (AMD EPYC), summing to 7.8 min.", "Our DFT code, PBEsol+U single point (30 atoms, 100 k-points, spin-polarised): 31 s on 16 vCPUs (AMD EPYC).", "Our DFT code, PBEsol+U search for the lowest filling of the orbitals (30 atoms, 9 k-points, spin-polarised, light settings): 2.8 min on 4 vCPUs (AMD EPYC).", "Our DFT code, PBEsol+U single point with band energies, 3 runs (30 atoms, 100 k-points, spin-polarised): from 29 s (bands at 10 k-points) to 58 s (bands at 78 k-points) on 16 vCPUs (AMD EPYC), summing to 2.0 min.", "Our DFT code, PBEsol+U DFPT permittivity and Born charges with their ground state (30 atoms, 60 k-points, 288-point k-mesh for the field's response in a reduced basis, spin-polarised): 9.8 min on 32 vCPUs (Intel Xeon).", "Together these used 83 vCPU-hours."]}}